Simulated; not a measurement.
{"formula": "Ag2CdI4", "space_group": "I-42m", "property": "Pockels effect", "method": {"name": "r²SCAN perturbation theory for χ⁽²⁾, the Raman tensors and the Born charges, and r²SCAN+rVV10 finite displacements for the vibrations at Γ, in a clamped cell at 0 K and at low optical frequency", "program": "The DFT code, with our own scripts for combining those by Veithen, Gonze and Ghosez's formula", "known_error": "In our tests on ten bulk crystals with gaps over 1.5 eV in r²SCAN, a main entry was typically 16% from the measured one and 0.6 to 1.3 times it, but three or four times off against films of AlN and GaN, and other entries were rougher."}, "notes": ["r is in Voigt's notation, with x, y and z along a, b and c. Symmetry gives the entries that aren't listed, and all change sign in the inverted crystal.", "Each largest value is over all polarisations of the light and directions of the field. The field's sense, which isn't given, is the one that makes r positive, and its parts' signs follow that.", "A field E changes the refractive index n by −n³rE/2.", "The values leave out spin–orbit coupling.", "The remaining notes are on the crystal's structure and ground state.", "r²SCAN+rVV10 puts Cu's and Ag's filled d levels too high, so such a compound's gap is typically 1 to 2 eV too narrow, and can close.", "With spin–orbit coupling a gap in r²SCAN+rVV10 is usually too narrow, so it needn't be nearer the real one than the gap without."], "structure": {"cell": {"a": 6.386, "c": 12.574}, "sites": [["Ag", "4d", 0, 0.5, 0.25], ["Cd", "2a", 0, 0, 0], ["I", "8i", 0.2339, 0.2339, 0.384]], "relaxed_in": "r²SCAN+rVV10", "starting_structure": "a calculated one from the Materials Project"}, "values": {"largest_r_pm_per_V": 6.0, "largest_n3r_pm_per_V": 57.4, "largest_n3r_over_the_permittivity_along_the_field_pm_per_V": 9.01, "of_the_largest_r": {"light_polarised": "at θ = 53° from z and φ = 45° from x", "field": "at θ = 58° from z and φ = 45° from x", "electrons_part_pm_per_V": 2.21, "ions_part_pm_per_V": 3.79, "clamped_permittivity_along_the_field": 6.39, "vibrations_that_give_most": [{"frequency_cm-1": 31, "part_pm_per_V": 1.13, "kinetic_energy": "53% on I and 37% on Ag"}, {"frequency_cm-1": 110, "part_pm_per_V": 0.63, "kinetic_energy": "56% on I and 43% on Ag"}, {"frequency_cm-1": 106, "part_pm_per_V": 0.63, "kinetic_energy": "50% on Ag and 43% on I"}]}, "r_pm_per_V": {"r41": 5.3, "r63": 4.97}, "electrons_parts_pm_per_V": {"r41": 1.91, "r63": 1.92}, "ions_parts_pm_per_V": {"r41": 3.39, "r63": 3.04}, "refractive_indices_for_light_polarised": {"across c": 2.12, "along c": 2.126}}, "ground_state": {"method": "r²SCAN+rVV10", "program": "dft", "energy_above_hull_meV_per_atom": 21, "magnetic_order": "none"}, "notes_on_the_results": {"notes": ["The electrons' response keeps r²SCAN's own gap, which is about 2.2 eV on its k-mesh, though a mesh can miss the band edges. The cell is clamped, as above its acoustic resonances, so the part that a piezoelectric strain adds is left out.", "The product n³r is largest for about the same light and field as r.", "The ratio of n³r to the clamped permittivity along the field is largest for about the same light and field as r."]}, "run_times": {"this_property": ["r²SCAN DFPT Raman tensors and χ⁽²⁾ with their ground state (7 atoms, 4×4×4 k-mesh, 7×7×7 k-mesh for the density and further k-points of its own for the field's response): 1.8 min on 16 vCPUs (AMD EPYC).", "r²SCAN+rVV10 finite-difference Γ-point phonons with their ground state (7 atoms, 75 k-points): 33 s on 16 vCPUs (AMD EPYC).", "r²SCAN DFPT permittivity and Born charges with their ground state (7 atoms, 75 k-points, further k-points of its own for the field's response): 17 s on 16 vCPUs (AMD EPYC).", "Together these used 42 vCPU-minutes."]}}